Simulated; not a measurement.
{"material": "amorphous Ti₀.₉Al₀.₁O₁.₉₅ on 4H-SiC", "family": "amorphous insulators on GaN and silicon carbide", "design": {"channel": "4H-SiC", "host": "Ti", "guest": "Al", "share": 0.1, "nitrogen": 0}, "what": "one periodic stack of amorphous Ti₀.₉Al₀.₁O₁.₉₅ and 4H-SiC(0001), with two interfaces", "formula": "Al4Ti31C120H24O80Si120", "method": "Quenched from the melt with the learned potential PET-MAD, and partly relaxed in r²SCAN with the channel's inner planes held. The barriers use this stack's line-up, HSE06 edges for the channel, and dielectric-dependent PBE0 edges for the vibrating glass. The channel is two mirrored halves, whose backs are capped with hydrogen and face each other across a gap.", "check_against_measurements": {"summary": "Barriers for holes were compared with 18 photoemission values from three groups, mostly of simple oxides on GaN. A change of insulator within one group's values was 0.63 eV off, against 1.03 eV for predicting no change, but among the metal oxides alone it was hardly better than predicting no change. Barriers for electrons failed the same check (1.6 eV off, no better than no change), and oxynitrides, the interface's own dipole and the other properties are unchecked.", "properties": {"barrier for holes": {"bar": "missed, with an error in a change of 0.63 eV, where 0.5 was allowed and predicting no change gives 1.03", "least_change_taken_as_resolved": "0.65 eV"}}, "failed": {"barrier for electrons": "an error in a change of 1.63 eV, against a bar of 0.50 and 1.60 for predicting no change"}}, "known_limit": "Against 12 measured cases on GaN and SiC, ten of this method's conduction edges were within about 0.8 eV, as often high as low. MgO's was about 3 eV too low, and that of an oxide of Al and Ti 1.5 eV too high. So a change in the barrier for electrons between insulators was no better than predicting none.", "caveats": ["By our own rule, a cell is partly crystallised if its cations' strongest Bragg peak is over half a perfect crystal's. Glassy ones have 0.15 to 0.4 of it, and some lie between.", "The hybrid's gaps of these glasses can miss those of real films by about 2 eV either way. Silica's is 9.9 eV against a measured 8.9 (Afanas'ev and Stesmans, 2000), and MgO's barriers on GaN are 2.3 eV for holes and 0.1 for electrons, against a measured 1.2 and 2.8 (Supardan and colleagues, 2019)."], "why_null": "On GaN, this method put the conduction edge about 3 eV too low for MgO, and 1.5 eV too high for an oxide of Al and Ti, so it gives no barrier for electrons for insulators like those.", "quench_ps": 14.4, "partly_crystallised": false, "strongest_bragg_peak_of_the_cations": 0.471, "barriers_ev": {"electrons": null, "holes": 2.338}, "r2scan_gap_at_one_k_point_ev": 0.736, "largest_force_left_ev_angstrom": 0.084, "structure_from_learned_potential": {"lattice_angstrom": [[9.228, 5.328, 0.0], [-9.228, 5.328, 0.0], [0.0, 0.0, 44.957]], "sites_fractional": [["Si", 0.9971, 0.5016, 0.6084], ["Si", 0.1623, 0.8328, 0.6095], ["Si", 0.0043, 0.0073, 0.6112], ["Si", 0.1619, 0.334, 0.6092], ["Si", 0.3297, 0.6672, 0.6097], ["Si", 0.3354, 0.1676, 0.6093], ["Si", 0.4962, 0.4975, 0.6108], ["Si", 0.6665, 0.8315, 0.6085], ["Si", 0.4978, 0.9955, 0.6107], ["Si", 0.6655, 0.3371, 0.6097], ["Si", 0.8314, 0.6689, 0.6084], ["Si", 0.8303, 0.17, 0.6111], ["C", 0.1647, 0.668, 0.595], ["C", 0.3322, 0.9981, 0.5963], ["C", 0.1677, 0.1688, 0.5956], ["C", 0.3315, 0.5008, 0.5964], ["C", 0.4989, 0.8319, 0.5956], ["C", 0.4997, 0.3349, 0.5952], ["C", 0.6629, 0.6635, 0.5952], ["C", 0.8347, 0.0036, 0.597], ["C", 0.6628, 0.1667, 0.5969], ["C", 0.8315, 0.5021, 0.5949], ["C", 0.9982, 0.8379, 0.5959], ["C", 0.9957, 0.3339, 0.5952], ["Si", 0.1665, 0.6669, 0.5534], ["Si", 0.3333, 0.9995, 0.554], ["Si", 0.1665, 0.1667, 0.5538], ["Si", 0.3332, 0.5002, 0.554], ["Si", 0.4995, 0.833, 0.5537], ["Si", 0.5001, 0.3339, 0.5536], ["Si", 0.6655, 0.6654, 0.5535], ["Si", 0.8342, 0.0011, 0.5543], ["Si", 0.6658, 0.1666, 0.5543], ["Si", 0.8328, 0.5002, 0.5533], ["Si", 0.9998, 0.8346, 0.5537], ["Si", 0.9989, 0.3332, 0.5536], ["C", 0.1667, 0.5, 0.5397], ["C", 0.3333, 0.8333, 0.5397], ["C", 0.1667, 1.0, 0.5397], ["C", 0.3333, 0.3333, 0.5397], ["C", 0.5, 0.6667, 0.5397], ["C", 0.5, 0.1667, 0.5397], ["C", 0.6667, 0.5, 0.5397], ["C", 0.8333, 0.8333, 0.5397], ["C", 0.6667, 1.0, 0.5397], ["C", 0.8333, 0.3333, 0.5397], ["C", 0.0, 0.6667, 0.5397], ["C", 0.0, 0.1667, 0.5397], ["Si", 0.1667, 0.5, 0.4976], ["Si", 0.3333, 0.8333, 0.4976], ["Si", 0.1667, 1.0, 0.4976], ["Si", 0.3333, 0.3333, 0.4976], ["Si", 0.5, 0.6667, 0.4976], ["Si", 0.5, 0.1667, 0.4976], ["Si", 0.6667, 0.5, 0.4976], ["Si", 0.8333, 0.8333, 0.4976], ["Si", 0.6667, 1.0, 0.4976], ["Si", 0.8333, 0.3333, 0.4976], ["Si", 0.0, 0.6667, 0.4976], ["Si", 0.0, 0.1667, 0.4976], ["C", 0.1667, 0.6667, 0.4835], ["C", 0.3333, 0.0, 0.4835], ["C", 0.1667, 0.1667, 0.4835], ["C", 0.3333, 0.5, 0.4835], ["C", 0.5, 0.8333, 0.4835], ["C", 0.5, 0.3333, 0.4835], ["C", 0.6667, 0.6667, 0.4835], ["C", 0.8333, 0.0, 0.4835], ["C", 0.6667, 0.1667, 0.4835], ["C", 0.8333, 0.5, 0.4835], ["C", 0.0, 0.8333, 0.4835], ["C", 0.0, 0.3333, 0.4835], ["Si", 0.1667, 0.6667, 0.4415], ["Si", 0.3333, 0.0, 0.4415], ["Si", 0.1667, 0.1667, 0.4415], ["Si", 0.3333, 0.5, 0.4415], ["Si", 0.5, 0.8333, 0.4415], ["Si", 0.5, 0.3333, 0.4415], ["Si", 0.6667, 0.6667, 0.4415], ["Si", 0.8333, 0.0, 0.4415], ["Si", 0.6667, 0.1667, 0.4415], ["Si", 0.8333, 0.5, 0.4415], ["Si", 0.0, 0.8333, 0.4415], ["Si", 0.0, 0.3333, 0.4415], ["C", 1.0, 0.5, 0.4277], ["C", 0.1667, 0.8333, 0.4277], ["C", 0.0, 0.0, 0.4277], ["C", 0.1667, 0.3333, 0.4277], ["C", 0.3333, 0.6667, 0.4277], ["C", 0.3333, 0.1667, 0.4277], ["C", 0.5, 0.5, 0.4277], ["C", 0.6667, 0.8333, 0.4277], ["C", 0.5, 1.0, 0.4277], ["C", 0.6667, 0.3333, 0.4277], ["C", 0.8333, 0.6667, 0.4277], ["C", 0.8333, 0.1667, 0.4277], ["Si", 1.0, 0.5, 0.3855], ["Si", 0.1667, 0.8333, 0.3855], ["Si", 0.0, 0.0, 0.3855], ["Si", 0.1667, 0.3333, 0.3855], ["Si", 0.3333, 0.6667, 0.3855], ["Si", 0.3333, 0.1667, 0.3855], ["Si", 0.5, 0.5, 0.3855], ["Si", 0.6667, 0.8333, 0.3855], ["Si", 0.5, 1.0, 0.3855], ["Si", 0.6667, 0.3333, 0.3855], ["Si", 0.8333, 0.6667, 0.3855], ["Si", 0.8333, 0.1667, 0.3855], ["C", 0.1667, 0.6667, 0.3715], ["C", 0.3333, 0.0, 0.3715], ["C", 0.1667, 0.1667, 0.3715], ["C", 0.3333, 0.5, 0.3715], ["C", 0.5, 0.8333, 0.3715], ["C", 0.5, 0.3333, 0.3715], ["C", 0.6667, 0.6667, 0.3715], ["C", 0.8333, 0.0, 0.3715], ["C", 0.6667, 0.1667, 0.3715], ["C", 0.8333, 0.5, 0.3715], ["C", 0.0, 0.8333, 0.3715], ["C", 0.0, 0.3333, 0.3715], ["H", 0.1667, 0.6667, 0.3477], ["H", 0.3333, 0.0, 0.3477], ["H", 0.1667, 0.1667, 0.3477], ["H", 0.3333, 0.5, 0.3477], ["H", 0.5, 0.8333, 0.3477], ["H", 0.5, 0.3333, 0.3477], ["H", 0.6667, 0.6667, 0.3477], ["H", 0.8333, 0.0, 0.3477], ["H", 0.6667, 0.1667, 0.3477], ["H", 0.8333, 0.5, 0.3477], ["H", 0.0, 0.8333, 0.3477], ["H", 0.0, 0.3333, 0.3477], ["Si", 0.0041, 0.5055, 0.9997], ["Si", 0.1697, 0.8388, 0.9991], ["Si", 0.9988, 0.0041, 0.0], ["Si", 0.1672, 0.3376, 0.0008], ["Si", 0.3334, 0.668, 0.9995], ["Si", 0.335, 0.1732, 0.9991], ["Si", 0.5008, 0.5018, 0.9988], ["Si", 0.6665, 0.8344, 0.0002], ["Si", 0.4982, 0.0009, 0.9991], ["Si", 0.6707, 0.3364, 0.9993], ["Si", 0.8365, 0.6722, 1.0], ["Si", 0.8333, 0.171, 0.9993], ["C", 0.1692, 0.6713, 0.0139], ["C", 0.334, 0.005, 0.0134], ["C", 0.1664, 0.1695, 0.0139], ["C", 0.3349, 0.5026, 0.014], ["C", 0.4998, 0.8345, 0.0136], ["C", 0.5034, 0.3371, 0.0133], ["C", 0.6675, 0.6679, 0.0137], ["C", 0.832, 0.0028, 0.0139], ["C", 0.6659, 0.1675, 0.0134], ["C", 0.8365, 0.5047, 0.0136], ["C", 0.0026, 0.8385, 0.0137], ["C", 0.0003, 0.3371, 0.0142], ["Si", 0.1672, 0.6674, 0.0557], ["Si", 0.3334, 0.001, 0.0555], ["Si", 0.1666, 0.1669, 0.0558], ["Si", 0.3337, 0.5005, 0.0558], ["Si", 0.4999, 0.8335, 0.0557], ["Si", 0.5007, 0.334, 0.0554], ["Si", 0.6666, 0.6664, 0.0557], ["Si", 0.8329, 0.0006, 0.0558], ["Si", 0.6663, 0.1665, 0.0555], ["Si", 0.8339, 0.5008, 0.0556], ["Si", 0.0007, 0.8343, 0.0557], ["Si", 0.9999, 0.334, 0.0559], ["C", 0.1667, 0.5, 0.0699], ["C", 0.3333, 0.8333, 0.0699], ["C", 0.1667, 1.0, 0.0699], ["C", 0.3333, 0.3333, 0.0699], ["C", 0.5, 0.6667, 0.0699], ["C", 0.5, 0.1667, 0.0699], ["C", 0.6667, 0.5, 0.0699], ["C", 0.8333, 0.8333, 0.0699], ["C", 0.6667, 1.0, 0.0699], ["C", 0.8333, 0.3333, 0.0699], ["C", 0.0, 0.6667, 0.0699], ["C", 0.0, 0.1667, 0.0699], ["Si", 0.1667, 0.5, 0.112], ["Si", 0.3333, 0.8333, 0.112], ["Si", 0.1667, 1.0, 0.112], ["Si", 0.3333, 0.3333, 0.112], ["Si", 0.5, 0.6667, 0.112], ["Si", 0.5, 0.1667, 0.112], ["Si", 0.6667, 0.5, 0.112], ["Si", 0.8333, 0.8333, 0.112], ["Si", 0.6667, 1.0, 0.112], ["Si", 0.8333, 0.3333, 0.112], ["Si", 0.0, 0.6667, 0.112], ["Si", 0.0, 0.1667, 0.112], ["C", 0.1667, 0.6667, 0.126], ["C", 0.3333, 0.0, 0.126], ["C", 0.1667, 0.1667, 0.126], ["C", 0.3333, 0.5, 0.126], ["C", 0.5, 0.8333, 0.126], ["C", 0.5, 0.3333, 0.126], ["C", 0.6667, 0.6667, 0.126], ["C", 0.8333, 0.0, 0.126], ["C", 0.6667, 0.1667, 0.126], ["C", 0.8333, 0.5, 0.126], ["C", 0.0, 0.8333, 0.126], ["C", 0.0, 0.3333, 0.126], ["Si", 0.1667, 0.6667, 0.168], ["Si", 0.3333, 0.0, 0.168], ["Si", 0.1667, 0.1667, 0.168], ["Si", 0.3333, 0.5, 0.168], ["Si", 0.5, 0.8333, 0.168], ["Si", 0.5, 0.3333, 0.168], ["Si", 0.6667, 0.6667, 0.168], ["Si", 0.8333, 0.0, 0.168], ["Si", 0.6667, 0.1667, 0.168], ["Si", 0.8333, 0.5, 0.168], ["Si", 0.0, 0.8333, 0.168], ["Si", 0.0, 0.3333, 0.168], ["C", 1.0, 0.5, 0.1819], ["C", 0.1667, 0.8333, 0.1819], ["C", 0.0, 0.0, 0.1819], ["C", 0.1667, 0.3333, 0.1819], ["C", 0.3333, 0.6667, 0.1819], ["C", 0.3333, 0.1667, 0.1819], ["C", 0.5, 0.5, 0.1819], ["C", 0.6667, 0.8333, 0.1819], ["C", 0.5, 1.0, 0.1819], ["C", 0.6667, 0.3333, 0.1819], ["C", 0.8333, 0.6667, 0.1819], ["C", 0.8333, 0.1667, 0.1819], ["Si", 1.0, 0.5, 0.224], ["Si", 0.1667, 0.8333, 0.224], ["Si", 0.0, 0.0, 0.224], ["Si", 0.1667, 0.3333, 0.224], ["Si", 0.3333, 0.6667, 0.224], ["Si", 0.3333, 0.1667, 0.224], ["Si", 0.5, 0.5, 0.224], ["Si", 0.6667, 0.8333, 0.224], ["Si", 0.5, 1.0, 0.224], ["Si", 0.6667, 0.3333, 0.224], ["Si", 0.8333, 0.6667, 0.224], ["Si", 0.8333, 0.1667, 0.224], ["C", 0.1667, 0.6667, 0.2381], ["C", 0.3333, 0.0, 0.2381], ["C", 0.1667, 0.1667, 0.2381], ["C", 0.3333, 0.5, 0.2381], ["C", 0.5, 0.8333, 0.2381], ["C", 0.5, 0.3333, 0.2381], ["C", 0.6667, 0.6667, 0.2381], ["C", 0.8333, 0.0, 0.2381], ["C", 0.6667, 0.1667, 0.2381], ["C", 0.8333, 0.5, 0.2381], ["C", 0.0, 0.8333, 0.2381], ["C", 0.0, 0.3333, 0.2381], ["H", 0.1667, 0.6667, 0.2619], ["H", 0.3333, 0.0, 0.2619], ["H", 0.1667, 0.1667, 0.2619], ["H", 0.3333, 0.5, 0.2619], ["H", 0.5, 0.8333, 0.2619], ["H", 0.5, 0.3333, 0.2619], ["H", 0.6667, 0.6667, 0.2619], ["H", 0.8333, 0.0, 0.2619], ["H", 0.6667, 0.1667, 0.2619], ["H", 0.8333, 0.5, 0.2619], ["H", 0.0, 0.8333, 0.2619], ["H", 0.0, 0.3333, 0.2619], ["O", 0.6694, 0.714, 0.9145], ["O", 0.7372, 0.9285, 0.8546], ["O", 0.1333, 0.9132, 0.7632], ["O", 0.8751, 0.5165, 0.9175], ["O", 0.1644, 0.2108, 0.9167], ["Ti", 0.6248, 0.2648, 0.7971], ["O", 0.4973, 0.9727, 0.6469], ["O", 0.9931, 0.5112, 0.6447], ["O", 0.8243, 0.0099, 0.757], ["O", 0.4695, 0.8087, 0.9151], ["O", 0.8333, 0.3799, 0.6986], ["O", 0.4928, 0.4866, 0.6476], ["Ti", 0.1727, 0.5166, 0.9281], ["Ti", 0.4642, 0.8673, 0.7745], ["O", 0.4641, 0.0737, 0.796], ["Al", 0.8048, 0.2092, 0.6839], ["Ti", 0.5301, 0.1576, 0.7284], ["O", 0.1438, 0.3252, 0.6447], ["O", 0.3211, 0.397, 0.8545], ["O", 0.5487, 0.7744, 0.6951], ["Ti", 0.0252, 0.8525, 0.8379], ["O", 0.0698, 0.7271, 0.8563], ["O", 0.2598, 0.2752, 0.6905], ["Ti", 0.554, 0.5875, 0.7733], ["O", 0.5164, 0.2804, 0.8479], ["Ti", 0.356, 0.8781, 0.9327], ["Ti", 0.0064, 0.8419, 0.6742], ["O", 0.517, 0.7388, 0.7633], ["O", 0.4152, 0.9451, 0.74], ["Ti", 0.1746, 0.7133, 0.8251], ["O", 0.1315, 0.5296, 0.6999], ["O", 0.6216, 0.9416, 0.8046], ["O", 0.6655, 0.8199, 0.9638], ["O", 0.2839, 0.2091, 0.8057], ["O", 0.3342, 0.6656, 0.9629], ["Ti", 0.0139, 0.1821, 0.9386], ["O", 0.7534, 0.6639, 0.7648], ["O", 0.1374, 0.94, 0.7042], ["O", 0.8446, 0.1855, 0.9631], ["O", 0.6678, 0.8173, 0.6442], ["O", 0.9831, 0.6635, 0.688], ["O", 0.2881, 0.7673, 0.7888], ["Ti", 0.9025, 0.0518, 0.874], ["Al", 0.0868, 0.194, 0.6717], ["O", 0.3618, 0.7426, 0.8451], ["O", 0.9654, 0.8104, 0.9149], ["Al", 0.9863, 0.4907, 0.7239], ["O", 0.1429, 0.822, 0.6457], ["O", 0.4862, 0.2677, 0.7027], ["O", 0.9703, 0.3563, 0.749], ["O", 0.5492, 0.0532, 0.8579], ["O", 0.4815, 0.9869, 0.9631], ["O", 0.9478, 0.1701, 0.8026], ["Ti", 0.3266, 0.2816, 0.7302], ["O", 0.1256, 0.5063, 0.8259], ["Ti", 0.9706, 0.1926, 0.7422], ["Ti", 0.4299, 0.3632, 0.8273], ["Ti", 0.1541, 0.642, 0.6694], ["O", 0.4352, 0.4573, 0.745], ["Ti", 0.9433, 0.74, 0.7734], ["O", 0.9823, 0.0091, 0.9636], ["O", 0.0237, 0.9919, 0.8602], ["O", 0.9876, 0.6699, 0.8045], ["O", 0.685, 0.2354, 0.9053], ["O", 0.9409, 0.2307, 0.8609], ["O", 0.8701, 0.0174, 0.9139], ["O", 0.1714, 0.5158, 0.8853], ["O", 0.6612, 0.2483, 0.7562], ["Ti", 0.4853, 0.8962, 0.684], ["Ti", 0.0024, 0.6838, 0.9352], ["O", 0.1756, 0.6931, 0.9204], ["Ti", 0.2744, 0.5369, 0.855], ["Ti", 0.5081, 0.6827, 0.9351], ["Ti", 0.8187, 0.9812, 0.7958], ["O", 0.0252, 0.0217, 0.649], ["O", 0.0304, 0.6616, 0.7426], ["Ti", 0.3512, 0.326, 0.9341], ["O", 0.5745, 0.3969, 0.7932], ["O", 0.8471, 0.8374, 0.6913], ["Ti", 0.8149, 0.3396, 0.9345], ["O", 0.9511, 0.1828, 0.6989], ["O", 0.2028, 0.9237, 0.8212], ["O", 0.3366, 0.1947, 0.9633], ["O", 0.0106, 0.5142, 0.9632], ["O", 0.6745, 0.5471, 0.6915], ["O", 0.1645, 0.3381, 0.9642], ["O", 0.7977, 0.3213, 0.8163], ["Ti", 0.6683, 0.7163, 0.6772], ["O", 0.1719, 0.8368, 0.9627], ["O", 0.3801, 0.0127, 0.9058], ["Ti", 0.9563, 0.3169, 0.8259], ["Ti", 0.5158, 0.1854, 0.8871], ["O", 0.8314, 0.6749, 0.6453], ["Ti", 0.7962, 0.5071, 0.6729], ["Ti", 0.2874, 0.0606, 0.7891], ["O", 0.3113, 0.6681, 0.6461], ["Ti", 0.5558, 0.908, 0.8459], ["O", 0.3495, 0.1755, 0.6449], ["O", 0.6904, 0.3391, 0.9634], ["O", 0.4596, 0.3034, 0.9073], ["O", 0.485, 0.5575, 0.8108], ["O", 0.3455, 0.5083, 0.9203], ["O", 0.6261, 0.0871, 0.6995], ["Al", 0.4265, 0.3202, 0.6694], ["O", 0.8529, 0.6934, 0.9635], ["O", 0.6743, 0.3586, 0.6462], ["O", 0.292, 0.8139, 0.6945], ["O", 0.9126, 0.8727, 0.8038], ["Ti", 0.1923, 0.8454, 0.7294], ["O", 0.3677, 0.1528, 0.7501], ["O", 0.4924, 0.5023, 0.9625], ["Ti", 0.8318, 0.8334, 0.9351], ["O", 0.8268, 0.1753, 0.6472], ["O", 0.9976, 0.3391, 0.9217], ["O", 0.1441, 0.2128, 0.7461]]}, "structure_after_r2scan": {"lattice_angstrom": [[9.228, 5.328, 0.0], [-9.228, 5.328, 0.0], [0.0, 0.0, 44.957]], "sites_fractional": [["Si", 0.9967, 0.498, 0.6078], ["Si", 0.163, 0.8308, 0.6096], ["Si", 0.0059, 0.0041, 0.6112], ["Si", 0.163, 0.3318, 0.6094], ["Si", 0.3327, 0.6673, 0.6087], ["Si", 0.3369, 0.1688, 0.6093], ["Si", 0.4988, 0.4982, 0.61], ["Si", 0.6635, 0.8312, 0.6094], ["Si", 0.498, 0.9962, 0.6093], ["Si", 0.664, 0.3332, 0.6088], ["Si", 0.8316, 0.6657, 0.6084], ["Si", 0.8308, 0.1672, 0.6105], ["C", 0.1653, 0.6658, 0.5952], ["C", 0.3313, 0.9978, 0.5963], ["C", 0.168, 0.1671, 0.5957], ["C", 0.3323, 0.4996, 0.5964], ["C", 0.4993, 0.8319, 0.5948], ["C", 0.5004, 0.3348, 0.5947], ["C", 0.6648, 0.6657, 0.5957], ["C", 0.8345, 0.0, 0.5977], ["C", 0.6641, 0.1657, 0.5961], ["C", 0.8311, 0.4992, 0.5949], ["C", 0.9986, 0.8348, 0.5961], ["C", 0.997, 0.3318, 0.5952], ["Si", 0.1666, 0.6666, 0.5533], ["Si", 0.3328, 0.9994, 0.5539], ["Si", 0.1666, 0.1663, 0.5538], ["Si", 0.3333, 0.4998, 0.5539], ["Si", 0.4998, 0.8329, 0.5532], ["Si", 0.5001, 0.3338, 0.5533], ["Si", 0.666, 0.6662, 0.5536], ["Si", 0.834, 0.0, 0.5544], ["Si", 0.6661, 0.1666, 0.5538], ["Si", 0.8326, 0.4996, 0.5532], ["Si", 0.9998, 0.8342, 0.5537], ["Si", 0.9992, 0.3328, 0.5535], ["C", 0.1667, 0.5, 0.5397], ["C", 0.3333, 0.8333, 0.5397], ["C", 0.1667, 1.0, 0.5397], ["C", 0.3333, 0.3333, 0.5397], ["C", 0.5, 0.6667, 0.5397], ["C", 0.5, 0.1667, 0.5397], ["C", 0.6667, 0.5, 0.5397], ["C", 0.8333, 0.8333, 0.5397], ["C", 0.6667, 1.0, 0.5397], ["C", 0.8333, 0.3333, 0.5397], ["C", 0.0, 0.6667, 0.5397], ["C", 0.0, 0.1667, 0.5397], ["Si", 0.1667, 0.5, 0.4976], ["Si", 0.3333, 0.8333, 0.4976], ["Si", 0.1667, 1.0, 0.4976], ["Si", 0.3333, 0.3333, 0.4976], ["Si", 0.5, 0.6667, 0.4976], ["Si", 0.5, 0.1667, 0.4976], ["Si", 0.6667, 0.5, 0.4976], ["Si", 0.8333, 0.8333, 0.4976], ["Si", 0.6667, 1.0, 0.4976], ["Si", 0.8333, 0.3333, 0.4976], ["Si", 0.0, 0.6667, 0.4976], ["Si", 0.0, 0.1667, 0.4976], ["C", 0.1667, 0.6667, 0.4835], ["C", 0.3333, 0.0, 0.4835], ["C", 0.1667, 0.1667, 0.4835], ["C", 0.3333, 0.5, 0.4835], ["C", 0.5, 0.8333, 0.4835], ["C", 0.5, 0.3333, 0.4835], ["C", 0.6667, 0.6667, 0.4835], ["C", 0.8333, 0.0, 0.4835], ["C", 0.6667, 0.1667, 0.4835], ["C", 0.8333, 0.5, 0.4835], ["C", 0.0, 0.8333, 0.4835], ["C", 0.0, 0.3333, 0.4835], ["Si", 0.1667, 0.6667, 0.4415], ["Si", 0.3333, 0.0, 0.4415], ["Si", 0.1667, 0.1667, 0.4415], ["Si", 0.3333, 0.5, 0.4415], ["Si", 0.5, 0.8333, 0.4415], ["Si", 0.5, 0.3333, 0.4415], ["Si", 0.6667, 0.6667, 0.4415], ["Si", 0.8333, 0.0, 0.4415], ["Si", 0.6667, 0.1667, 0.4415], ["Si", 0.8333, 0.5, 0.4415], ["Si", 0.0, 0.8333, 0.4415], ["Si", 0.0, 0.3333, 0.4415], ["C", 1.0, 0.5, 0.4277], ["C", 0.1667, 0.8333, 0.4277], ["C", 0.0, 0.0, 0.4277], ["C", 0.1667, 0.3333, 0.4277], ["C", 0.3333, 0.6667, 0.4277], ["C", 0.3333, 0.1667, 0.4277], ["C", 0.5, 0.5, 0.4277], ["C", 0.6667, 0.8333, 0.4277], ["C", 0.5, 1.0, 0.4277], ["C", 0.6667, 0.3333, 0.4277], ["C", 0.8333, 0.6667, 0.4277], ["C", 0.8333, 0.1667, 0.4277], ["Si", 1.0, 0.5, 0.3855], ["Si", 0.1667, 0.8333, 0.3855], ["Si", 0.0, 0.0, 0.3855], ["Si", 0.1667, 0.3333, 0.3855], ["Si", 0.3333, 0.6667, 0.3855], ["Si", 0.3333, 0.1667, 0.3855], ["Si", 0.5, 0.5, 0.3855], ["Si", 0.6667, 0.8333, 0.3855], ["Si", 0.5, 1.0, 0.3855], ["Si", 0.6667, 0.3333, 0.3855], ["Si", 0.8333, 0.6667, 0.3855], ["Si", 0.8333, 0.1667, 0.3855], ["C", 0.1667, 0.6667, 0.3715], ["C", 0.3333, 0.0, 0.3715], ["C", 0.1667, 0.1667, 0.3715], ["C", 0.3333, 0.5, 0.3715], ["C", 0.5, 0.8333, 0.3715], ["C", 0.5, 0.3333, 0.3715], ["C", 0.6667, 0.6667, 0.3715], ["C", 0.8333, 0.0, 0.3715], ["C", 0.6667, 0.1667, 0.3715], ["C", 0.8333, 0.5, 0.3715], ["C", 0.0, 0.8333, 0.3715], ["C", 0.0, 0.3333, 0.3715], ["H", 0.1667, 0.6667, 0.3477], ["H", 0.3333, 0.0, 0.3477], ["H", 0.1667, 0.1667, 0.3477], ["H", 0.3333, 0.5, 0.3477], ["H", 0.5, 0.8333, 0.3477], ["H", 0.5, 0.3333, 0.3477], ["H", 0.6667, 0.6667, 0.3477], ["H", 0.8333, 0.0, 0.3477], ["H", 0.6667, 0.1667, 0.3477], ["H", 0.8333, 0.5, 0.3477], ["H", 0.0, 0.8333, 0.3477], ["H", 0.0, 0.3333, 0.3477], ["Si", 0.0031, 0.5016, 0.0004], ["Si", 0.1695, 0.8343, 0.9993], ["Si", 0.9986, 0.0006, 0.0007], ["Si", 0.1669, 0.335, 0.0011], ["Si", 0.3334, 0.6647, 1.0], ["Si", 0.3342, 0.1696, 0.9999], ["Si", 0.5004, 0.4984, 0.9995], ["Si", 0.6667, 0.8313, 0.0006], ["Si", 0.4979, 0.9975, 0.9996], ["Si", 0.67, 0.3331, 0.9999], ["Si", 0.8362, 0.6683, 0.0007], ["Si", 0.8331, 0.1674, 0.9999], ["C", 0.1689, 0.6679, 0.014], ["C", 0.3335, 0.0017, 0.0134], ["C", 0.166, 0.167, 0.014], ["C", 0.3346, 0.4998, 0.0142], ["C", 0.5001, 0.8319, 0.0137], ["C", 0.5029, 0.334, 0.0136], ["C", 0.6675, 0.665, 0.0139], ["C", 0.8319, 0.9998, 0.014], ["C", 0.6655, 0.1644, 0.0136], ["C", 0.8356, 0.5014, 0.0139], ["C", 0.0027, 0.8354, 0.0137], ["C", 0.0, 0.334, 0.0143], ["Si", 0.1671, 0.6668, 0.0559], ["Si", 0.3331, 0.0003, 0.0556], ["Si", 0.1663, 0.1665, 0.056], ["Si", 0.3335, 0.5, 0.056], ["Si", 0.4999, 0.833, 0.0558], ["Si", 0.5007, 0.3335, 0.0557], ["Si", 0.6666, 0.6659, 0.0559], ["Si", 0.8327, 0.0, 0.056], ["Si", 0.6661, 0.1658, 0.0557], ["Si", 0.8337, 0.5003, 0.0559], ["Si", 0.0009, 0.8339, 0.0558], ["Si", 0.9999, 0.3335, 0.0561], ["C", 0.1667, 0.5, 0.0699], ["C", 0.3333, 0.8333, 0.0699], ["C", 0.1667, 1.0, 0.0699], ["C", 0.3333, 0.3333, 0.0699], ["C", 0.5, 0.6667, 0.0699], ["C", 0.5, 0.1667, 0.0699], ["C", 0.6667, 0.5, 0.0699], ["C", 0.8333, 0.8333, 0.0699], ["C", 0.6667, 1.0, 0.0699], ["C", 0.8333, 0.3333, 0.0699], ["C", 0.0, 0.6667, 0.0699], ["C", 0.0, 0.1667, 0.0699], ["Si", 0.1667, 0.5, 0.112], ["Si", 0.3333, 0.8333, 0.112], ["Si", 0.1667, 1.0, 0.112], ["Si", 0.3333, 0.3333, 0.112], ["Si", 0.5, 0.6667, 0.112], ["Si", 0.5, 0.1667, 0.112], ["Si", 0.6667, 0.5, 0.112], ["Si", 0.8333, 0.8333, 0.112], ["Si", 0.6667, 1.0, 0.112], ["Si", 0.8333, 0.3333, 0.112], ["Si", 0.0, 0.6667, 0.112], ["Si", 0.0, 0.1667, 0.112], ["C", 0.1667, 0.6667, 0.126], ["C", 0.3333, 0.0, 0.126], ["C", 0.1667, 0.1667, 0.126], ["C", 0.3333, 0.5, 0.126], ["C", 0.5, 0.8333, 0.126], ["C", 0.5, 0.3333, 0.126], ["C", 0.6667, 0.6667, 0.126], ["C", 0.8333, 0.0, 0.126], ["C", 0.6667, 0.1667, 0.126], ["C", 0.8333, 0.5, 0.126], ["C", 0.0, 0.8333, 0.126], ["C", 0.0, 0.3333, 0.126], ["Si", 0.1667, 0.6667, 0.168], ["Si", 0.3333, 0.0, 0.168], ["Si", 0.1667, 0.1667, 0.168], ["Si", 0.3333, 0.5, 0.168], ["Si", 0.5, 0.8333, 0.168], ["Si", 0.5, 0.3333, 0.168], ["Si", 0.6667, 0.6667, 0.168], ["Si", 0.8333, 0.0, 0.168], ["Si", 0.6667, 0.1667, 0.168], ["Si", 0.8333, 0.5, 0.168], ["Si", 0.0, 0.8333, 0.168], ["Si", 0.0, 0.3333, 0.168], ["C", 1.0, 0.5, 0.1819], ["C", 0.1667, 0.8333, 0.1819], ["C", 0.0, 0.0, 0.1819], ["C", 0.1667, 0.3333, 0.1819], ["C", 0.3333, 0.6667, 0.1819], ["C", 0.3333, 0.1667, 0.1819], ["C", 0.5, 0.5, 0.1819], ["C", 0.6667, 0.8333, 0.1819], ["C", 0.5, 1.0, 0.1819], ["C", 0.6667, 0.3333, 0.1819], ["C", 0.8333, 0.6667, 0.1819], ["C", 0.8333, 0.1667, 0.1819], ["Si", 1.0, 0.5, 0.224], ["Si", 0.1667, 0.8333, 0.224], ["Si", 0.0, 0.0, 0.224], ["Si", 0.1667, 0.3333, 0.224], ["Si", 0.3333, 0.6667, 0.224], ["Si", 0.3333, 0.1667, 0.224], ["Si", 0.5, 0.5, 0.224], ["Si", 0.6667, 0.8333, 0.224], ["Si", 0.5, 1.0, 0.224], ["Si", 0.6667, 0.3333, 0.224], ["Si", 0.8333, 0.6667, 0.224], ["Si", 0.8333, 0.1667, 0.224], ["C", 0.1667, 0.6667, 0.2381], ["C", 0.3333, 0.0, 0.2381], ["C", 0.1667, 0.1667, 0.2381], ["C", 0.3333, 0.5, 0.2381], ["C", 0.5, 0.8333, 0.2381], ["C", 0.5, 0.3333, 0.2381], ["C", 0.6667, 0.6667, 0.2381], ["C", 0.8333, 0.0, 0.2381], ["C", 0.6667, 0.1667, 0.2381], ["C", 0.8333, 0.5, 0.2381], ["C", 0.0, 0.8333, 0.2381], ["C", 0.0, 0.3333, 0.2381], ["H", 0.1667, 0.6667, 0.2619], ["H", 0.3333, 0.0, 0.2619], ["H", 0.1667, 0.1667, 0.2619], ["H", 0.3333, 0.5, 0.2619], ["H", 0.5, 0.8333, 0.2619], ["H", 0.5, 0.3333, 0.2619], ["H", 0.6667, 0.6667, 0.2619], ["H", 0.8333, 0.0, 0.2619], ["H", 0.6667, 0.1667, 0.2619], ["H", 0.8333, 0.5, 0.2619], ["H", 0.0, 0.8333, 0.2619], ["H", 0.0, 0.3333, 0.2619], ["O", 0.6732, 0.7034, 0.9155], ["O", 0.7367, 0.8968, 0.8579], ["O", 0.1431, 0.8789, 0.7635], ["O", 0.8733, 0.5046, 0.9176], ["O", 0.1674, 0.2059, 0.9175], ["Ti", 0.6419, 0.2231, 0.7918], ["O", 0.4967, 0.9744, 0.6453], ["O", 0.9905, 0.5034, 0.6444], ["O", 0.8442, 0.9896, 0.7571], ["O", 0.4708, 0.799, 0.9159], ["O", 0.8421, 0.3558, 0.6973], ["O", 0.5076, 0.4946, 0.647], ["Ti", 0.1733, 0.5035, 0.9293], ["Ti", 0.4758, 0.8336, 0.7752], ["O", 0.4791, 0.0364, 0.7955], ["Al", 0.8101, 0.1796, 0.6836], ["Ti", 0.5321, 0.108, 0.7249], ["O", 0.1489, 0.3226, 0.6449], ["O", 0.3197, 0.3653, 0.8522], ["O", 0.5342, 0.7207, 0.6947], ["Ti", 0.0387, 0.8401, 0.8386], ["O", 0.0645, 0.6976, 0.8552], ["O", 0.2885, 0.2751, 0.6903], ["Ti", 0.572, 0.5567, 0.773], ["O", 0.5115, 0.2547, 0.8521], ["Ti", 0.3542, 0.8627, 0.9345], ["Ti", 0.0022, 0.8301, 0.6743], ["O", 0.5394, 0.7098, 0.7646], ["O", 0.4142, 0.9024, 0.7415], ["Ti", 0.1772, 0.6812, 0.8261], ["O", 0.1394, 0.5181, 0.6969], ["O", 0.6368, 0.9128, 0.8056], ["O", 0.6674, 0.8151, 0.964], ["O", 0.2928, 0.1713, 0.8049], ["O", 0.3349, 0.6601, 0.9631], ["Ti", 0.014, 0.1737, 0.9391], ["O", 0.7693, 0.6238, 0.7649], ["O", 0.1357, 0.9141, 0.7047], ["O", 0.8442, 0.1791, 0.9635], ["O", 0.6424, 0.8144, 0.646], ["O", 0.9813, 0.6465, 0.6876], ["O", 0.3059, 0.7325, 0.791], ["Ti", 0.9052, 0.0279, 0.8747], ["Al", 0.1185, 0.1928, 0.6708], ["O", 0.3662, 0.713, 0.8474], ["O", 0.9695, 0.8023, 0.9158], ["Al", 0.9981, 0.4613, 0.7227], ["O", 0.1413, 0.8116, 0.6459], ["O", 0.4951, 0.2271, 0.7011], ["O", 0.988, 0.328, 0.7472], ["O", 0.5541, 0.0267, 0.8598], ["O", 0.4804, 0.9795, 0.9635], ["O", 0.9585, 0.1299, 0.8068], ["Ti", 0.3428, 0.2509, 0.7284], ["O", 0.1334, 0.4759, 0.8273], ["Ti", 0.9865, 0.1633, 0.7391], ["Ti", 0.4367, 0.3289, 0.8275], ["Ti", 0.1581, 0.637, 0.6683], ["O", 0.4511, 0.42, 0.7458], ["Ti", 0.9597, 0.7029, 0.7733], ["O", 0.9836, 0.0034, 0.964], ["O", 0.0356, 0.9755, 0.8611], ["O", 0.0043, 0.6218, 0.8017], ["O", 0.6831, 0.2149, 0.9077], ["O", 0.9398, 0.207, 0.8627], ["O", 0.874, 0.0072, 0.9143], ["O", 0.168, 0.4899, 0.886], ["O", 0.6717, 0.2023, 0.7514], ["Ti", 0.4906, 0.8523, 0.6748], ["Ti", 0.0011, 0.6698, 0.9356], ["O", 0.1742, 0.6766, 0.9206], ["Ti", 0.2791, 0.5094, 0.8575], ["Ti", 0.5123, 0.6754, 0.9359], ["Ti", 0.8292, 0.9495, 0.7956], ["O", 0.0332, 0.0143, 0.6492], ["O", 0.0478, 0.6348, 0.7408], ["Ti", 0.3543, 0.3194, 0.9352], ["O", 0.5829, 0.3459, 0.7932], ["O", 0.8348, 0.8066, 0.6903], ["Ti", 0.8134, 0.3287, 0.9361], ["O", 0.9667, 0.1625, 0.6967], ["O", 0.2116, 0.8913, 0.8205], ["O", 0.3347, 0.1885, 0.964], ["O", 0.0078, 0.506, 0.9637], ["O", 0.6597, 0.5041, 0.6892], ["O", 0.1657, 0.3363, 0.9642], ["O", 0.8076, 0.2831, 0.8143], ["Ti", 0.6538, 0.68, 0.6747], ["O", 0.1728, 0.826, 0.9627], ["O", 0.3733, 0.9952, 0.907], ["Ti", 0.9655, 0.2853, 0.8269], ["Ti", 0.5132, 0.1668, 0.8903], ["O", 0.8292, 0.6629, 0.6453], ["Ti", 0.8078, 0.4896, 0.6725], ["Ti", 0.3033, 0.0289, 0.788], ["O", 0.3276, 0.6761, 0.6458], ["Ti", 0.5606, 0.883, 0.8475], ["O", 0.3568, 0.1846, 0.6447], ["O", 0.6896, 0.3336, 0.964], ["O", 0.4652, 0.2918, 0.9096], ["O", 0.5132, 0.5243, 0.8107], ["O", 0.3506, 0.5012, 0.9201], ["O", 0.6322, 0.0409, 0.6972], ["Al", 0.4784, 0.3264, 0.6684], ["O", 0.8531, 0.6846, 0.9639], ["O", 0.6624, 0.3465, 0.646], ["O", 0.3089, 0.8045, 0.6921], ["O", 0.9227, 0.837, 0.8048], ["Ti", 0.2046, 0.8228, 0.7285], ["O", 0.3742, 0.1111, 0.748], ["O", 0.4922, 0.4966, 0.963], ["Ti", 0.8353, 0.8233, 0.9364], ["O", 0.8253, 0.1692, 0.6462], ["O", 0.9956, 0.3288, 0.9226], ["O", 0.1574, 0.18, 0.7442]]}, "definitions": "The barrier for holes is the channel's valence edge less the insulator's, and that for electrons is the insulator's conduction edge less the channel's. By our own rule, the glass's valence edge passes over one filled level for every 20 anions, which in oxides usually puts it 0.2 to 0.7 eV under the highest, and with nitrogen can put it further. Its conduction edge passes over up to as many empty levels that are spread over fewer than ten atoms.", "run_times": ["r²SCAN and HSE06 on the channel's crystal (8 atoms): 8 s on 16 vCPUs (Intel Xeon).", "melt, quench and vibrations of the glass with PET-MAD, 6 runs (106 atoms): 2,330 to 3,290 s each on 4 vCPUs (AMD EPYC).", "r²SCAN relaxation of the glass in the DFT code, 6 runs (106 atoms): 191 to 702 s each on 16 vCPUs (AMD EPYC, Intel Xeon).", "levels of the glass in the DFT code, once with HSE06 and twice with dielectric-dependent PBE0, 6 runs (106 atoms): 245 to 395 s each on 16 vCPUs (AMD EPYC).", "melt and quench of the insulator on the channel with PET-MAD, 10 runs (283 atoms): 729 to 1,799 s each on 16 vCPUs (AMD EPYC, Intel Xeon).", "r²SCAN relaxation of the stack in the DFT code, 10 runs (379 atoms): 219 to 431 s each on 16 vCPUs (AMD EPYC, Intel Xeon)."]}